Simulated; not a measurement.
{"formula": "LaMg2SnSi", "space_group": "I4mm", "property": "Bader charges", "method": {"name": "r²SCAN, with Bader's analysis of the density", "program": "our DFT code", "known_error": "In our tests on over 100 crystals, our DFT code's and VASP's mean charges of an element differed by 0.01 e in the median, and by about 0.3 e at most, in perchlorates, where our DFT code's match a calculation with all the electrons."}, "notes": ["A Bader charge is not an oxidation state: in a salt it's usually smaller, and in an alloy it also counts how the atoms share the space.", "Our own script averages the atoms' charges, and gives any maximum of the density on a bond between two like atoms of a non-metal or metalloid to those atoms.", "Electrons between the atoms, as in an electride, count as an atom's unless the density has a maximum there.", "The values leave out spin–orbit coupling."], "values": {"mean_charges_e": {"La": 1.41, "Mg": 1.49, "Sn": -2.08, "Si": -2.31}, "mean_basin_volumes_Å3": {"La": 25.6, "Mg": 7.3, "Sn": 42.5, "Si": 38.0}}, "structure": {"cell": {"a": 4.459, "c": 12.142}, "sites": [["La", "2a", 0, 0, 0], ["Mg", "4b", 0, 0.5, 0.2367], ["Sn", "2a", 0, 0, 0.3882], ["Si", "2a", 0, 0, 0.6074]], "relaxed_in": "r²SCAN", "starting_structure": "a calculated one from the Open Quantum Materials Database"}, "ground_state": {"method": "r²SCAN", "program": "our DFT code", "energy_above_hull_meV_per_atom": 56, "magnetic_order": "none"}, "run_times": {"this_property": ["Our DFT code, r²SCAN single point with Bader charges (5 atoms, 800 k-points): 16 s on 4 vCPUs (AMD EPYC)."]}}